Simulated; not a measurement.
{"formula": "Zr2As2TeSe", "space_group": "Imm2", "property": "plasma frequency and Fermi velocity", "method": {"name": "r²SCAN", "program": "The DFT code and BoltzTraP2 26.3.1", "known_error": "In our tests on 28 metals, its plasma frequencies missed the measured ones by 13% in the median and were mostly too high, most of all in the magnets Fe and FeSn, at 1.7 and 2.6 times the measured."}, "notes": ["BoltzTraP2 interpolated the bands from 684 irreducible k-points. The sums over the Fermi surface are at 300 K, without spin–orbit coupling. The plasma frequency is Drude's, unscreened. All electrons are taken to have one mean free path λ, which isn't calculated. Correlations that make electrons heavier are left out."], "caution": "Some of these results are doubtful; see the notes after them.", "values": {"plasma_frequency_eV": 0.6, "rms_fermi_velocity_1e5_m_per_s": 2.53, "resistivity_times_mean_free_path_1e-16_ohm_m2": 408, "lowest_plasma_frequency_eV": 0.36, "highest_plasma_frequency_eV": 0.79, "resistivity_times_mean_free_path_along_best_axis_1e-16_ohm_m2": 257, "resistivity_times_mean_free_path_along_worst_axis_1e-16_ohm_m2": 796}, "structure": {"cell": {"a": 3.702, "b": 5.348, "c": 13.264}, "sites": [["Zr", "2a", 0, 0, 0], ["Zr", "2a", 0, 0, 0.2498], ["As", "4d", 0, 0.2394, 0.6234], ["Te", "2b", 0, 0.5, 0.3314], ["Se", "2b", 0, 0.5, 0.9101]], "relaxed_in": "r²SCAN", "starting_structure": "a calculated one from the Open Quantum Materials Database"}, "ground_state": {"method": "r²SCAN", "program": "dft", "energy_above_hull_meV_per_atom": 38, "magnetic_order": "none"}, "notes_on_the_results": {"notes": ["The plasma frequency is 0.79 eV along a, 0.58 along c and 0.36 along b, with a root mean square of 0.60. On their own k-mesh, these sums have 0.047 states per eV and atom at the Fermi level.", "The resistivity times λ is 257 × 10⁻¹⁶ Ω m² along a, 455 along c and 796 along b, with a harmonic mean of 408.", "In this method it has few carriers, whose number rests on a slight overlap of the bands, so these figures are only rough.", "The remaining notes are on the crystal's structure and ground state.", "The ground state's bands, in r²SCAN, touch or overlap only slightly, and that functional can close a real gap."]}, "run_times": {"this_property": ["r²SCAN single point with band energies (6 atoms, 432 k-points, bands at 103 k-points): 22 s on 4 vCPUs (AMD EPYC).", "r²SCAN single point with band energies, 4 runs (6 atoms, 432 k-points): from 15 s (bands at 258 k-points) to 21 s (bands at 684 k-points) on 16 vCPUs (AMD EPYC), summing to 67 s.", "BoltzTraP2, band interpolation and Boltzmann transport, 3 runs (6 atoms): from 3 s (4 bands, 103 irreducible k-points) to 4 s (5 bands, 684 irreducible k-points) on 4 vCPUs (AMD EPYC), summing to 10 s.", "Together these used 20 vCPU-minutes."]}}